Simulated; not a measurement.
{"formula": "SrSc2O4", "space_group": "Cmcm", "property": "lattice thermal conductivity", "of": {"temperature_K": 600}, "method": {"name": "the phonons' Boltzmann equation with three-phonon, four-phonon and isotope scattering, and wave-like tunnelling between branches, on forces from r²SCAN", "program": "The DFT code, phono3py 4.13 and FourPhonon 1.3, with our own scripts for the force constants", "known_error": "In our test of r²SCAN near 300 K on 7 crystals with such strongly damped phonons, it was typically a factor of 1.4 from the measured value, and mostly too low."}, "notes": ["The crystal is taken as perfectly ordered, and any mixing of its elements on one kind of site, as in a solid solution, would usually lower the conductivity, and greatly if their masses differ widely.", "The conductivity is a mean over directions, for the perfect lattice as it is at 0 K, whether or not that survives to this temperature.", "The force constants were fitted to the forces in 100 randomly displaced supercells, with Born charges found by perturbation theory with r²SCAN.", "The strongest bonds set the cubic forces' share, which says little of a loosely held atom.", "The carriers' medians are weighted by the heat that each mode carries, and that of the free path needn't be the product of the other two. These medians follow whichever modes still carry the heat, so more scattering can raise them.", "Branches are counted from the lowest at each wavevector.", "The phonons' mesh has 650 wavevectors, and a listed mode's share of the heat is that of all its equivalent wavevectors together. The modes nearest Γ also stand for the longer waves that the mesh misses, so their shares, and those of the lowest frequencies, depend on the mesh.", "Tunnelling between branches is in the conductivity, and is left out of the shares of the heat and of the medians.", "An element's sites are numbered in the order in which the structure lists them.", "Wavevectors q are in the reciprocal axes of the conventional cell.", "The remaining notes are on the crystal's structure and ground state.", "The gap in r²SCAN is typically 20 to 30% too narrow, by our tests."], "caution": "Some of these results are doubtful; see the notes after them.", "values": {"conductivity_W_per_m_K": 4.3, "conductivity_by_axis_W_per_m_K": {"a": 5.5, "b": 3.5, "c": 4.0}, "isotopically_pure_conductivity_W_per_m_K": 4.3, "conductivity_in_100_nm_grains_W_per_m_K": 3.5, "conductivity_by_axis_within_one_100_nm_grain_W_per_m_K": {"a": 4.9, "b": 2.7, "c": 3.0}, "frequency_below_which_heat_is_carried_in_100_nm_grains_cm-1": {"50%": 112, "90%": 314}, "percent_of_heat_by_the_lowest_three_branches_in_100_nm_grains": 44, "lattice_thermal_diffusivity_mm2_per_s": 1.4, "isochoric_heat_capacity_MJ_per_m3_K": 3.1, "heat_carriers": {"median_free_path_nm": 12, "median_speed_km_per_s": 3.8, "median_lifetime_ps": 3.0, "percent_of_heat_capacity_that_carries_half_the_heat": 0.88}, "frequency_below_which_heat_is_carried_cm-1": {"50%": 90, "90%": 278}, "percent_of_heat_by_frequency_cm-1": {"0 to 50": 25, "50 to 100": 29, "100 to 150": 15, "150 to 200": 13, "200 to 250": 6, "250 to 300": 4, "300 to 350": 3, "350 to 400": 2, "over 400": 4}, "percent_of_heat_by_branch": {"1": 16, "2": 19, "3": 19, "4": 4, "5": 9, "6": 4, "7 to 42": 29}, "modes_that_carry_the_most_heat": [{"branch": 3, "at": "q = (0, 1/5, 0)", "equivalent_wavevectors": 2, "frequency_cm-1": 48, "speed_km_per_s": 7.4, "lifetime_ps": 20, "percent_of_heat": 3.5}, {"branch": 3, "at": "q = (0, 0, 1/5)", "equivalent_wavevectors": 2, "frequency_cm-1": 47, "speed_km_per_s": 7.3, "lifetime_ps": 20, "percent_of_heat": 3.5}, {"branch": 3, "at": "q = (0, 1/5, 1/5)", "equivalent_wavevectors": 4, "frequency_cm-1": 70, "speed_km_per_s": 7.6, "lifetime_ps": 8.5, "percent_of_heat": 2.9}, {"branch": 2, "at": "q = (1/13, 1/5, 1/5)", "equivalent_wavevectors": 8, "frequency_cm-1": 58, "speed_km_per_s": 4.6, "lifetime_ps": 9.4, "percent_of_heat": 2.3}, {"branch": 2, "at": "q = (0, 1/5, 0)", "equivalent_wavevectors": 2, "frequency_cm-1": 30, "speed_km_per_s": 4.6, "lifetime_ps": 33, "percent_of_heat": 2.3}, {"branch": 1, "at": "q = (0, 1/5, 1/5)", "equivalent_wavevectors": 4, "frequency_cm-1": 34, "speed_km_per_s": 3.5, "lifetime_ps": 31, "percent_of_heat": 2.3}, {"branch": 1, "at": "q = (0, 0, 1/5)", "equivalent_wavevectors": 2, "frequency_cm-1": 25, "speed_km_per_s": 3.9, "lifetime_ps": 42, "percent_of_heat": 2.0}, {"branch": 2, "at": "q = (1/13, 1/5, 0)", "equivalent_wavevectors": 4, "frequency_cm-1": 47, "speed_km_per_s": 4.6, "lifetime_ps": 14, "percent_of_heat": 1.9}], "heat_capacity_weighted_anharmonic_linewidth_percent_of_frequency": 4.5, "cubic_forces_at_classical_thermal_displacements_percent_of_harmonic": 20, "four_phonon_percent_of_heat_carrying_phonons_scattering": 10, "tunnelling_percent_of_conductivity": 15}, "structure": {"cell": {"a": 3.179, "b": 10.447, "c": 10.6}, "sites": [["Sr", "4c", 0, 0.1115, 0.25], ["Sc", "8f", 0, 0.3649, 0.0706], ["O", "4a", 0, 0, 0], ["O", "4c", 0, 0.4355, 0.25], ["O", "8f", 0, 0.2629, 0.6045]], "relaxed_in": "r²SCAN", "starting_structure": "a calculated one from the Materials Project"}, "ground_state": {"method": "r²SCAN", "program": "dft", "energy_above_hull_meV_per_atom": 32, "magnetic_order": "none"}, "notes_on_the_results": {"notes": ["The conductivity would be 11% higher without four-phonon scattering, and 1% lower in the relaxation-time approximation.", "Our own correction for the longest sound waves, which phono3py's mesh samples poorly, gives 11% of the conductivity.", "The grains' walls are taken to scatter every phonon. The conductivity in grains includes 0.65 W/(m K) of tunnelling, which was calculated again with the walls' scattering added to the modes' widths. The values by axis within one grain include tunnelling.", "Tunnelling isn't calculated again for the mean values without four-phonon scattering and with one isotope of each element, but is held at 0.65 W/(m K).", "By the fitted force constants, the lowest optical mode at Γ is 97 cm⁻¹, moving the atoms mostly along a, with 82% of its kinetic energy on Sc and 18% on O (14% on O3); and the lowest mode of the waves that double the cell, at q = (0, 0, 1/2), is 59 cm⁻¹, moving the atoms mostly along a, with 43% of its kinetic energy on Sc, 34% on Sr and 23% on O (12% on O3). A mode can be low because its atoms are heavy, so these shares needn't show which atom is held most loosely.", "At 600 K its phonons are strongly damped. Heat then also shifts their frequencies, which is left out, and can change the value by a third or more.", "A separate calculation of its harmonic spectrum, by frozen waves, found no imaginary mode at its own wavevectors.", "The remaining notes are on the crystal's structure and ground state.", "The crystal lies 32 meV per atom above another structure of this formula, one from the Materials Project in space group Pnma."]}, "run_times": {"this_property": ["Drawing of randomly displaced supercells: 2 s on 4 vCPUs (Intel Xeon).", "r²SCAN single point, 64 runs: from 9 s to 54 s (both of those: 70 atoms, 2 k-points) on 4 vCPUs, summing to 26 min.", "r²SCAN single point, 40 runs: from 7 s (70 atoms, 2×2×2 k-mesh) to 23 s (70 atoms, 12 k-points) on 16 vCPUs, summing to 8.3 min.", "r²SCAN DFPT permittivity and Born charges with their ground state (14 atoms, 80 k-points, further k-points of its own for the field's response): 25 s on 4 vCPUs (Intel Xeon Platinum 8488C).", "phono3py and FourPhonon, phonon Boltzmann transport with three-phonon scattering and randomly sampled four-phonon processes, after a fit of force constants to given forces (14 atoms, 650 three-phonon q-points): 4.1 min on 16 vCPUs (AMD EPYC).", "Together these used 5.1 vCPU-hours."]}}